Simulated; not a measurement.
{"formula": "C15H13F", "space_group": "Cc", "property": "point defect", "of": {"defect": "C vacancy", "site": ["C", "4a", 0.0523, 0.0901, 0.1128]}, "method": {"name": "HSE06 supercell at one k-point, with the atoms held where r²SCAN+rVV10 left them after a search in PBEsol, and corrected for its size", "program": "VASP 6.6.1, with our DFT code for the band gap and the permittivities, and pydefect 0.10.1 for the correction"}, "notes": ["The remaining notes are on the crystal's structure and ground state.", "In a crystal of molecules, the gap in r²SCAN+rVV10 was typically 35 to 45% narrower than by G₀W₀ in our tests."], "caution": "Some of these results are doubtful; see the notes after them.", "structure": {"cell": {"a": 7.68, "b": 17.236, "c": 8.01, "beta": 92.86}, "sites": [["C", "4a", 0, 0.0322, 0], ["C", "4a", 0.0069, 0.2703, 0.5576], ["C", "4a", 0.0523, 0.0901, 0.1128], ["C", "4a", 0.1819, 0.2661, 0.5575], ["C", "4a", 0.2371, 0.1378, 0.7001], ["C", "4a", 0.2416, 0.3942, 0.4235], ["C", "4a", 0.2718, 0.1904, 0.5732], ["C", "4a", 0.291, 0.3361, 0.5386], ["C", "4a", 0.3241, 0.0671, 0.7116], ["C", "4a", 0.3456, 0.4591, 0.4036], ["C", "4a", 0.3718, 0.291, 0.0524], ["C", "4a", 0.3987, 0.1708, 0.4608], ["C", "4a", 0.4499, 0.3443, 0.6307], ["C", "4a", 0.4456, 0.0472, 0.596], ["C", "4a", 0.4832, 0.0997, 0.4706], ["H", "4a", 0.0118, 0.5084, 0.1038], ["H", "4a", 0.0791, 0.4145, 0.8805], ["H", "4a", 0.0804, 0.0188, 0.4859], ["H", "4a", 0.1743, 0.0848, 0.1859], ["H", "4a", 0.1223, 0.3877, 0.3472], ["H", "4a", 0.1433, 0.1525, 0.792], ["H", "4a", 0.2793, 0.2795, 0.9469], ["H", "4a", 0.2969, 0.2904, 0.1651], ["H", "4a", 0.2977, 0.028, 0.813], ["H", "4a", 0.3077, 0.5024, 0.3105], ["H", "4a", 0.4306, 0.212, 0.3648], ["H", "4a", 0.4273, 0.3485, 0.0385], ["H", "4a", 0.4933, 0.2989, 0.717], ["F", "4a", 0.4316, 0.1583, 0.058]], "relaxed_in": "r²SCAN+rVV10", "starting_structure": "a measured one from the Crystallography Open Database"}, "values": {"stable_charges": null, "transition_levels": null}, "ground_state": {"method": "r²SCAN+rVV10", "program": "our DFT code", "energy_above_hull_meV_per_atom": 170, "magnetic_order": "none"}, "notes_on_the_results": {"notes": ["Charges from +2 to −2 were calculated, in a supercell of 116 atoms whose images lie 9.4 Å apart. There, at one mean-value k-point, away from Γ, VASP relaxed ten defect structures with PBEsol, and then, with r²SCAN+rVV10, the best at each charge that the defect held. A relaxation stops, often at its first step in the second functional, once it is predicted to gain under 4 meV more in the first or 8 meV in the second, and that gain is counted. One that runs out of steps may have up to 50 meV left. The size correction (after Kumagai and Oba) uses a static permittivity of 2.8 to 3.3 by axis. Of three sites it is on the one that is lowest at a charge of 0, by 0.49 and 2.62 eV in PBEsol. Its other charges were started only there, and on another site its levels may differ. Of the 15 sites that C has, only three were calculated.", "VASP then ran HSE06 on three of the defect's structures and on the perfect cell, with the atoms held. Those are the states that were stable in r²SCAN or might become so, and the hybrid hasn't tested any other charge. The valence-band top is the perfect cell's highest level, moved by r²SCAN's step from its k-point to the true top, and the gap of 4.2 eV is HSE06's by our DFT code.", "Its levels in HSE06 aren't settled, since not every run finished soundly.", "Counting from the valence-band top, the study from r²SCAN+rVV10's energies, in the same gap, has no level in the gap.", "These further numbers aren't settled. By HSE06's own states, at 0 and −1, the charge is 0 throughout the gap.", "The remaining notes are on the crystal's structure and ground state.", "Its volume ends 6% smaller than in the measured structure from which it began. The calculation leaves out thermal and zero-point expansion."], "on_the_method": {"known_error": "This sort of defect wasn't checked systematically, but donors' levels deeper than 0.1 eV were 0.3 eV from measured ones on average, and anion vacancies' 0.5 eV."}}, "run_times": {"this_property": ["Our DFT code, r²SCAN single point, 2 runs (58 atoms): 8 s (3×3×3 k-mesh) and 33 s (90 k-points) on 16 vCPUs.", "Our DFT code, r²SCAN single point with band energies, 3 runs (58 atoms): from 10 s (36 k-points, bands at 4 k-points) to 32 s (3×3×3 k-mesh, bands at 65 k-points) on 16 vCPUs (AMD EPYC), summing to 56 s.", "Our DFT code, HSE06 single point with band energies (58 atoms, 12 k-points, bands at 2 k-points): 2.3 min on 16 vCPUs (AMD EPYC).", "Our DFT code, r²SCAN DFPT Γ-point phonons, permittivity and Born charges with their ground state (58 atoms, 3×3×3 k-mesh, further k-points of its own for the field's response): 3.0 min on 16 vCPUs (AMD EPYC).", "pydefect, finite-size charge corrections, 13 runs: 2 to 3 s each on 4 vCPUs, summing to 33 s.", "Its runs, timed or not, include those on the perfect crystal, and the semilocal search for the defect's structures."]}}